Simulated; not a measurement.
{"formula": "ScZrRuCu", "space_group": "P4mm", "property": "orbital make-up of the electronic states", "method": {"name": "r²SCAN, with Löwdin's projections of the states", "program": "our DFT code", "known_error": "In our tests on 61 crystals, our DFT code and VASP agreed within 0.05 eV on a centre and 1 point on a share nine times in ten, but another choice of orbitals often changes a share by 10 to 60% of itself, and typically moves a centre by 0.1 eV, or by 0.3 for an early metal's d and 0.7 for a metal's p."}, "notes": ["Our DFT code projects the states on free atoms' orbitals, made orthogonal by Löwdin's method, and our own script averages over energy, so counts and shares are approximate.", "A shell's centre is the mean energy of the middle 80% of its filled states, over all its element's atoms, and its marks are the means around their 10% and 90% points. Its count includes its share of the bonds, so a formally empty shell has one too.", "Energies are from the Fermi level, and states are counted down to −12 eV, or −17 for Sc 3d and Zr 4d. A shell may have gaps between its marks, so its centre is a mean and needn't be a level. Weight in a distant band can pull a mark far out, and the centre too.", "Densities of states are of both spins, and are converged to about 5%, except beside narrow peaks and in dips. Those at the Fermi level are averaged over about 0.1 eV, so beside a steep edge they take in its tail.", "The rest of the states lies in shells that aren't named, such as most elements' outer s, or in no orbital, as between the atoms. Most metals' empty p shells aren't projected on, so their neighbours' counts and shares take in part of that weight.", "The d shell of Sc is wide enough to take in part of the neighbours' states, so its weight in the filled states and at the Fermi level can be too high."], "structure": {"cell": {"a": 3.249, "c": 6.48}, "sites": [["Sc", "1a", 0, 0, 0], ["Zr", "1a", 0, 0, 0.4913], ["Ru", "1b", 0.5, 0.5, 0.2551], ["Cu", "1b", 0.5, 0.5, 0.7489]], "relaxed_in": "r²SCAN", "starting_structure": "a calculated one from the Alexandria database"}, "values": {"filled_shells": {"Sc 3d": {"electrons_per_atom": 1.8, "centre_eV": -2.07, "lower_mark_eV": -4.0, "upper_mark_eV": -0.3}, "Zr 4d": {"electrons_per_atom": 3.0, "centre_eV": -2.58, "lower_mark_eV": -4.3, "upper_mark_eV": -0.4}, "Ru 4d": {"electrons_per_atom": 7.5, "centre_eV": -2.51, "lower_mark_eV": -3.9, "upper_mark_eV": -1.4}, "Cu 3d": {"electrons_per_atom": 9.7, "centre_eV": -3.38, "lower_mark_eV": -3.9, "upper_mark_eV": -2.5}}, "states_at_the_fermi_level_per_eV_per_atom": 0.68, "mean_states_per_eV_per_atom_in_ranges_from_the_fermi_level": {"−1.5 to 0 eV": 0.55, "−0.3 to 0 eV": 0.67, "0 to 0.3 eV": 0.72, "0 to 1.5 eV": 0.72}, "shares_at_the_fermi_level_percent": {"Zr 4d": 35, "Sc 3d": 23, "Ru 4d": 11, "Cu 3d": 6, "the rest": 24}, "states_at_the_fermi_level_per_eV_per_atom_of_its_element": {"Sc 3d": 0.63, "Zr 4d": 0.95, "Ru 4d": 0.31, "Cu 3d": 0.17}}, "ground_state": {"method": "r²SCAN", "program": "our DFT code", "energy_above_hull_meV_per_atom": 48, "magnetic_order": "none"}, "notes_on_the_results": {"notes": ["Within 1.5 eV of the Fermi level the density of states, per eV and atom and averaged over about 0.1 eV, is highest (1.09) at the upper end of that range. Within 1.5 eV of the Fermi level it is lowest (0.22) at −1.00 eV."]}, "run_times": {"this_property": ["Our DFT code, r²SCAN single point with density of states (4 atoms, 726 k-points, 4,000-point k-mesh for the density of states): 30 s on 4 vCPUs (AMD EPYC)."]}}